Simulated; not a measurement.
{"formula": "Ti2CS", "space_group": "P6_3/mmc", "property": "sound speeds, the Debye temperature, and rough estimates of the thermal conductivity", "method": {"name": "Christoffel's equation for sound, starting from the crystal as relaxed in BLYP", "program": "dft", "run_in": "BLYP", "by_quantity": ["Debye temperature, longitudinal speed of sound, transverse speed of sound: BLYP, from the elastic constants"], "in_general": "The elastic constants, from strained cells in the ground state's own method, give the speeds and the Debye temperature. Cahill's model gives the conductivity of a glass, and Slack's formula a rough one for the crystal, with no scattering calculated and the anharmonicity guessed from Poisson's ratio. In our test on 51 measured crystals, with r²SCAN's elastic constants, Slack's was typically off by a factor of 2.6, either way. The ground state's own program gives the stresses. Our own scripts fit the elastic constants to them, and apply the published formulas."}, "structure": {"cell": {"a": 3.256, "c": 11.391}, "sites": [["Ti", "4f", "1/3", "2/3", 0.5982], ["C", "2a", 0, 0, 0], ["S", "2c", "1/3", "2/3", 0.25]], "relaxed_in": "BLYP", "starting_structure": "a measured one from the Crystallography Open Database"}, "values": {"longitudinal_sound_speed_of_a_polycrystal_in_km/s": 8.46, "shear_sound_speed_of_a_polycrystal_in_km/s": 5.15, "Debye_mean_of_the_sound_speeds_in_km/s": 5.68, "highest_sound_speed_in_any_direction_in_km/s": 8.65, "lowest_sound_speed_in_any_direction_in_km/s": 4.9, "acoustic_impedance_of_a_polycrystal_in_MRayl": 37.6, "Debye_temperature_from_the_elastic_constants_in_K": 718, "least_lattice_thermal_conductivity_at_300_K_by_Cahill's_model_in_W/(m_K)": 1.39, "lattice_thermal_conductivity_at_300_K_by_Slack's_formula_in_W/(m_K)": null}, "notes_on_the_results": {"notes": ["Sound, from the elastic constants by the DFT code's BLYP: in a polycrystal 8.46 km/s lengthwise and 5.15 in shear, from a bulk modulus of 161 GPa, a shear modulus of 118 GPa and a density of 4.44 g/cm³. Its acoustic impedance is 37.6 MRayl.", "The three waves' speeds in km/s are 8.24, 5.43 and 4.90 along a; 8.54, 5.43 and 5.43 along c. Over all directions they range from 4.90 to 8.65.", "Debye temperature: 718 K, from a mean speed of 5.68 km/s, which is over the single crystal's directions and weights the slowest waves most.", "Cahill's model gives 1.39 W/(m K) at 300 K for the conductivity that its lattice would have as a glass, which is roughly the least that it could have.", "In BLYP it is a metal, whose electrons carry and scatter heat, so Slack's estimate is left out."]}, "run_times": {"this_calculation": ["BLYP relaxation in a fixed cell for the elastic constants, 4 runs (8 atoms, 2,646 k-points): from 7 s (3 steps) to 30 s (4 steps) on 16 vCPUs, summing to 85 s."]}}